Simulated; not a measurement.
{"formula": "Sr2Ni4Sb3As", "space_group": "P-4m2", "property": "plasma frequency and Fermi velocity", "method": {"name": "r²SCAN", "program": "The DFT code and BoltzTraP2 26.3.1", "known_error": "In our tests on 28 metals, its plasma frequencies missed the measured ones by 13% in the median and were mostly too high, most of all in the magnets Fe and FeSn, at 1.7 and 2.6 times the measured."}, "notes": ["BoltzTraP2 interpolated the bands from 1680 irreducible k-points. The sums over the Fermi surface are at 300 K, without spin–orbit coupling. The plasma frequency is Drude's, unscreened. All electrons are taken to have one mean free path λ, which isn't calculated. Correlations that make electrons heavier are left out."], "structure": {"cell": {"a": 4.442, "c": 10.065}, "sites": [["Sr", "2g", 0, 0.5, 0.2505], ["Ni", "1a", 0, 0, 0], ["Ni", "1b", 0.5, 0.5, 0], ["Ni", "2g", 0, 0.5, 0.6142], ["Sb", "1c", 0.5, 0.5, 0.5], ["Sb", "2g", 0, 0.5, 0.8719], ["As", "1d", 0, 0, 0.5]], "relaxed_in": "r²SCAN", "starting_structure": "a calculated one from the Alexandria database"}, "values": {"plasma_frequency_eV": 3.71, "rms_fermi_velocity_1e5_m_per_s": 4.17, "resistivity_times_mean_free_path_1e-16_ohm_m2": 16.8, "lowest_plasma_frequency_eV": 2.36, "highest_plasma_frequency_eV": 4.23, "resistivity_times_mean_free_path_along_best_axis_1e-16_ohm_m2": 13.2, "resistivity_times_mean_free_path_along_worst_axis_1e-16_ohm_m2": 37.5}, "ground_state": {"method": "r²SCAN", "program": "dft", "energy_above_hull_meV_per_atom": 32, "magnetic_order": "none"}, "notes_on_the_results": {"notes": ["The plasma frequency is 4.23 eV in the ab plane and 2.36 along c, with a root mean square of 3.71. On their own k-mesh, these sums have 0.60 states per eV and atom at the Fermi level.", "The resistivity times λ is 13.2 × 10⁻¹⁶ Ω m² in the ab plane and 37.5 along c, with a harmonic mean of 16.8."]}, "run_times": {"this_property": ["r²SCAN single point with band energies (10 atoms, 256 k-points, bands at 50 k-points): 35 s on 4 vCPUs (AMD EPYC).", "r²SCAN single point with band energies, 9 runs (10 atoms, 256 k-points): from 15 s (bands at 115 k-points) to 38 s (bands at 840 k-points) on 16 vCPUs (AMD EPYC), summing to 4.8 min.", "BoltzTraP2, band interpolation and Boltzmann transport, 5 runs (10 atoms, 6 bands): from 3 s (50 irreducible k-points) to 20 s (1,680 irreducible k-points) on 4 vCPUs (AMD EPYC), summing to 41 s.", "Together these used 81 vCPU-minutes."]}}